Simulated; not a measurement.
{"formula": "Ca7Mg", "space_group": "Fm-3m", "property": "relaxed structure and formation energy", "method": {"name": "r²SCAN", "program": "dft", "known_error": "On alloys and other crystals with few anions or none in our tests, it missed measured formation enthalpies by 0.05 eV per atom and volumes by 1.5% on average. Its competing phases and elements may have used any of our builds. Put on one zero, their energies agreed within 0.13 meV per atom in nine of ten, but about one magnetic run in fifty ended in another state."}, "notes": ["A learned potential took the relaxation's first steps, and DFT finished it. No distortion of lower symmetry was looked for, except any that an order of spins or orbitals brings, so the crystal may be unstable against one.", "The hull is built from a list of measured and predicted phases of these elements, in the same method. Most of those were relaxed by a learned potential and then loosely by DFT, which in a few left the potential's cell as it was.", "The states at the Fermi level are averaged over about 0.1 eV.", "A label such as Ca1 counts that element's sites, in the structure's order.", "The formation energy is relative to fcc Ca and hcp Mg."], "values": {"formation_energy_eV_per_atom": 0.022, "energy_above_hull_meV_per_atom": 47, "cohesive_energy_eV_per_atom": 2.01, "band_gap_eV": 0.0, "states_at_fermi_level_per_eV_per_atom": 1.16, "unenhanced_sommerfeld_coefficient_mJ_per_K2_per_mol_of_atoms": 2.73, "density_g_per_cm3": 1.57, "volume_Å3_per_atom": 40.24, "magnetic_order": "none", "dimensions_of_bonding": 3, "is_polar": false, "nearest_neighbours_Å": {"Ca–Ca": 3.85, "Ca–Mg": 3.85}, "neighbours": {"Ca1": "12 Ca at 3.85 Å [cuboctahedron]", "Ca2": "10 Ca at 3.85 Å and 2 Mg at 3.85 Å [cuboctahedron]", "Mg": "12 Ca at 3.85 Å [cuboctahedron]"}, "lowest_mixture_of_other_formulas": [{"formula": "Ca", "share_of_atoms": 0.812}, {"formula": "CaMg2", "space_group": "P6_3/mmc", "share_of_atoms": 0.188, "formation_energy_eV_per_atom": -0.131, "structure_is_from": "the Materials Project"}], "energy_above_that_mixture_meV_per_atom": 47}, "structure": {"cell": {"a": 10.879}, "sites": [["Ca", "4a", 0, 0, 0], ["Ca", "24d", 0, 0.25, 0.25], ["Mg", "4b", 0.5, 0.5, 0.5]], "relaxed_in": "r²SCAN", "before_relaxation": {"source": "a calculated one from the Alexandria database", "space_group": "Fm-3m", "cell": {"a": 10.802}, "sites": [["Ca", "4a", 0, 0, 0], ["Ca", "24d", 0, 0.25, 0.25], ["Mg", "4b", 0.5, 0.5, 0.5]]}}, "notes_on_the_results": {"notes": ["Another structure of this formula, one from Alexandria in space group I4/mmm, lies 20 meV per atom below the crystal. That structure has a formation energy of 0.002 eV per atom and 39.9 Å³ per atom, and is listed with 8 atoms in its primitive cell. On its own mesh of k-points, that structure's gap is zero in r²SCAN.", "Weak moments appear on a coarse mesh of k-points, but not on the finest."]}, "run_times": {"relaxation_and_ground_state": ["The learned potential PET-MAD, first guess at the structure, which DFT may not use (8 atoms): 9 s on 4 vCPUs (Intel Xeon).", "r²SCAN single point, 10 runs (8 atoms): from 5 s (5×5×5 k-mesh, light settings) to 15 s (5×5×5 k-mesh, spin-polarised, light settings) on 4 vCPUs (AMD EPYC), summing to 98 s.", "r²SCAN single point (16 atoms, 64 k-points, spin-polarised, light settings): 13 s on 16 vCPUs (AMD EPYC).", "r²SCAN relaxation, 4 runs (8 atoms): from 6 s (7×7×7 k-mesh, 2 steps) to 11 s (7×7×7 k-mesh, spin-polarised, 2 steps) on 16 vCPUs (AMD EPYC), summing to 34 s.", "r²SCAN single point with band energies (8 atoms, 5×5×5 k-mesh, bands at 47 k-points): 15 s on 4 vCPUs (AMD EPYC).", "Together these used 21 vCPU-minutes."]}}